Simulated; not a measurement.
{"formula": "CsSmGeSe4", "space_group": "P2_12_12_1", "property": "the band gap in LAK, TASK, mTASK or HLE17, semilocal stand-ins for a hybrid", "method": {"name": "a meta-GGA made for gaps, starting from the crystal as relaxed in r²SCAN+rVV10", "program": "VASP 6.6.1", "settings": {"functional": "LAK"}, "run_in": "LAK", "in_general": "Each meta-GGA is self-consistent on the ground state's structure and magnetic order, without spin–orbit coupling. Against measured gaps, our mean signed errors for s–p semiconductors and for insulators over 4.5 eV were: TASK +0.1 and −0.5 eV, mTASK +0.4 and +0.5, LAK −0.2 and −2.4, HLE17 −0.3 and −1.7, and r²SCAN −0.6 and −2.5. All were low for oxides with empty d shells, and TASK averaged −0.7 in oxides and fluorides. VASP gives the levels, and our own scripts find the band edges. Any check in GPAW calls Libxc through a wrapper of our own for LAK and HLE17, and makes some of its PAW files afresh.", "caveats": ["Our PAW files hold the 4f electrons of Sm in the core, as those of a trivalent ion, so its 4f moments and levels are left out unless a method treats that shell by name."]}, "values": {"band_gap_in_LAK_in_eV": 2.3, "excess_of_the_least_direct_gap_over_the_band_gap_in_LAK_in_eV": 0.06}, "structure": {"cell": {"a": 6.713, "b": 7.075, "c": 18.255}, "sites": [["Cs", "4a", -0.0012, 0.0085, 0.0304], ["Sm", "4a", 0.2066, 0.5165, 0.7265], ["Ge", "4a", 0.2113, 0.0186, 0.336], ["Se", "4a", 0.0541, 0.7385, 0.8568], ["Se", "4a", 0.0636, 0.5154, 0.0867], ["Se", "4a", 0.0953, 0.2574, 0.8498], ["Se", "4a", 0.1037, 0.0812, 0.2161]], "relaxed_in": "r²SCAN+rVV10", "starting_structure": "a measured one from the Crystallography Open Database"}, "notes_on_the_results": {"notes": ["Band gap in LAK, by VASP, on the structure that r²SCAN+rVV10 gave: 2.30 eV, indirect, from Γ to the zone-boundary point k = (0.5, 0, 0). The least direct gap is 2.37 eV, at Γ. Here k is in the reciprocal axes of the conventional cell.", "Band gap in r²SCAN+rVV10 itself, by our DFT code in the ground state: 2.05 eV, indirect, from Γ to the zone-boundary point k = (0.5, 0, 0)."]}, "run_times": {"this_calculation": ["VASP, LAK ground state and band-edge search (28 atoms, 12 k-points): 14 min on 16 vCPUs (Intel Xeon)."]}}